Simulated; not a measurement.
{"formula": "V3Ru7", "space_group": "Immm", "property": "electric field gradients and quadrupole couplings", "method": {"name": "r²SCAN", "program": "dft", "known_error": "In our tests on 74 crystals, 83 quadrupole couplings of various elements lay typically 10% from the measured ones, and within 25% four times in five, though small ones can be far off."}, "notes": ["The gradients are for atoms at rest. Vzz is the tensor's principal value of largest size. A coupling is the size of eQVzz/h, for the isotope's tabulated quadrupole moment Q (Stone, IAEA, INDC(NDS)-0833, 2021). A site's number counts its element's sites in the structure's order."], "caution": "Some of these results are doubtful; see the notes after them.", "structure": {"cell": {"a": 4.055, "b": 5.32, "c": 12.464}, "sites": [["V", "2a", 0, 0, 0], ["V", "4j", 0.5, 0, 0.3051], ["Ru", "2d", 0.5, 0, 0.5], ["Ru", "4i", 0, 0, 0.2002], ["Ru", "8l", 0, 0.2513, 0.3935]], "relaxed_in": "r²SCAN", "starting_structure": "a calculated one from the Alexandria database"}, "values": {"sites": {"V1": {"Vzz_1e21_V_per_m2": -0.72, "asymmetry": 0.76, "Vzz_axis": "along c (towards a neighbouring Ru)", "isotope": "51V", "quadrupole_coupling_size_MHz": 0.905, "highest_NQR_line_MHz": 0.182}, "V2": {"Vzz_1e21_V_per_m2": -1.65, "asymmetry": 0.05, "Vzz_axis": "along a", "isotope": "51V", "quadrupole_coupling_size_MHz": 2.08, "highest_NQR_line_MHz": 0.445}, "Ru1": {"Vzz_1e21_V_per_m2": 9.71, "asymmetry": 0.59, "isotope": "101Ru", "quadrupole_coupling_size_MHz": 108, "highest_NQR_line_MHz": 30.6}, "Ru2": {"Vzz_1e21_V_per_m2": 4.07, "asymmetry": 0.29, "isotope": "101Ru", "quadrupole_coupling_size_MHz": 45.3, "highest_NQR_line_MHz": 13.4}, "Ru3": {"Vzz_1e21_V_per_m2": 3.45, "asymmetry": 0.99, "isotope": "101Ru", "quadrupole_coupling_size_MHz": 38.3, "highest_NQR_line_MHz": 10.2}}}, "ground_state": {"method": "r²SCAN", "program": "dft", "energy_above_hull_meV_per_atom": 110, "magnetic_order": "none"}, "notes_on_the_results": {"notes": ["By Löwdin's projections, V1's d orbitals hold 3.82 electrons, and dxy + dx²−y² − (dxz + dyz)/2 − dz² is −0.15, with z along the axis of Vzz; V2's d orbitals hold 3.85 electrons, and dxy + dx²−y² − (dxz + dyz)/2 − dz² is −0.06, with z along the axis of Vzz. These counts move charge from anions to cations, so they compare only between sites with like neighbours, and to about 0.03 electron. A positive imbalance makes Vzz more positive, but uneven p orbitals, which aren't counted, often outweigh it.", "At Ru1, Ru2 and Ru3, a coarser mesh of k-points may change the gradient by up to a quarter, or by 0.04 × 10²¹ V/m² where it is small.", "Where the asymmetry is near 1, Vzz's sign and axis say little."]}, "run_times": {"this_property": ["r²SCAN single point with electric field gradients, 2 runs (10 atoms): 32 s (1,536 k-points) and 49 s (3,000 k-points) on 16 vCPUs (Intel Xeon).", "r²SCAN single point (10 atoms, 648 k-points): 82 s on 4 vCPUs (Intel Xeon).", "Together these used 27 vCPU-minutes."]}}